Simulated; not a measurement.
{"formula": "Nb2V5W2", "space_group": "P-1", "property": "magnetic ground state among collinear orders", "method": {"name": "r²SCAN", "program": "dft", "known_error": "On metals of V to Ni other than oxides and halides in our tests, it told rightly whether a magnet has a net moment or is an antiferromagnet in 82 of 96, made strong magnets' net moments 14% too large on average, and gave moments to 13 of 22 that have no magnetic order. Its competing phases and elements may have used any of our builds. Put on one zero, their energies agreed within 0.13 meV per atom in nine of ten, but about one magnetic run in fifty ended in another state."}, "notes": ["The moments are spins alone, and a site's is that within a sphere whose radius is about 0.4 of its atom's shortest bond.", "A label such as V1 counts that element's sites, in the structure's order.", "The values with spin–orbit coupling rest on a further run, with no atom moved and the spins started along c. All the others leave it out.", "Plain r²SCAN's moments in the antiferromagnetic metals that we tested were about right where the measured ones are large, but 1 to 2 μB too high where those are about 2 μB or less. Plain r²SCAN also gives moments, small or large, to many metals that have no magnetic order."], "caution": "Some of these results are doubtful; see the notes after them.", "structure": {"cell": {"a": 2.714, "b": 6.765, "c": 7.545, "alpha": 80.1, "beta": 89.93, "gamma": 82.62}, "sites": [["Nb", "2i", 0.2231, 0.3305, 0.1139], ["V", "1a", 0, 0, 0], ["V", "2i", 0.1105, 0.662, 0.5468], ["V", "2i", 0.4445, 0.665, 0.2357], ["W", "2i", 0.3321, 0.0068, 0.6651]], "relaxed_in": "r²SCAN", "starting_structure": "a calculated one from the Alexandria database"}, "values": {"magnetic_order": "antiferromagnetic", "kind_of_order_is_decided_in_this_method": true, "net_moment_μB_per_formula_unit": 0.0, "site_moments_μB": {"V1": [0.87, -0.87], "V2": [0.25, -0.25], "V3": [0.61, -0.61]}, "with_spin_orbit": {"sizes_of_spin_moments_μB": {"V": {"from": 0.26, "to": 0.86}}}, "without_it_on_the_same_k_points": {"sizes_of_spin_moments_μB": {"V": {"from": 0.26, "to": 0.87}}}, "list_of_orders": [{"order": "the ground state's order (spins opposed in all of the V2–V3 pairs at 2.52 Å, none of the V2–V2 pairs at 2.55 Å, none of the V2–V3 pairs at 2.66 Å and none of the V1–V3 pairs at 2.76 Å)", "energy_meV_per_magnetic_atom": -9.2}, {"order": "spins opposed in all of the V2–V2 pairs at 2.55 Å (0.5 μB on only 3/5 of the V)", "energy_meV_per_magnetic_atom": -5.0}, {"order": "spins opposed in all of the V2–V3 pairs at 2.52 Å, all of the V2–V2 pairs at 2.55 Å, all of the V2–V3 pairs at 2.66 Å and all of the V1–V3 pairs at 2.76 Å (0.2 to 0.6 μB on V)", "energy_meV_per_magnetic_atom": -1.8}, {"order": "parallel spins (0.2 to 0.6 μB on V)", "energy_meV_per_magnetic_atom": 0}]}, "ground_state": {"method": "r²SCAN", "program": "dft", "energy_above_hull_meV_per_atom": 99}, "notes_on_the_results": {"notes": ["By their coarse meshes of k-points, the list's energies can be several meV off.", "Spins are opposed in all of the V1–V1 pairs at 2.71 Å and in all of the V3–V3 pairs at 2.71 Å.", "This is the lowest state found from 37 collinear starts. The list's distances and energies, per magnetic atom, are from rougher runs with fewer k-points, on the structure relaxed from parallel spins. With the two compared states relaxed and with the full k-points, this state lies 6.2 meV per magnetic atom below the state that parallel spins led to. The list leaves out further states, from −0.9 up. The atoms that count as magnetic here are 3/5 of the V."]}}